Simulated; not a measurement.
{"formula": "Tl3BiF6", "space_group": "C2/m", "property": "refractive index and optical absorption", "method": {"name": "r²SCAN by independent particles, moved to HSE06's gap, without excitons, local fields, phonons or spin–orbit coupling", "program": "dft", "known_error": "In our tests on 54 crystals with direct gaps over 1.2 eV, it missed the refractive index measured below the gap by 3% on average, while Abbe numbers were about a quarter too high, and absorption near the edge was often only half the measured."}, "notes": ["If p, d or f levels of Tl and Bi form a band edge, spin–orbit coupling mixes them, which can shrink the spread between polarisations.", "The onsets share the error of HSE06's gap. In our tests on ten halides of Tl or Pb, HSE06 without spin–orbit coupling missed the measured gap by 0.3 eV on average, either way.", "In our tests on five halides of Tl or Pb, HSE06's gap with the coupling was 0.4 to 1.0 eV narrower than the measured one.", "Coordinates of k are in the reciprocal axes of the conventional cell.", "The remaining notes are on the crystal's structure and ground state.", "Without spin–orbit coupling, the gap in r²SCAN of a compound of Pb, Bi or Po can be far wider than the real one, as it is in PbTe and Bi₂Te₃.", "With spin–orbit coupling a gap in r²SCAN is usually too narrow, so it needn't be nearer the real one than the gap without."], "caution": "Some of these results are doubtful; see the notes after them.", "structure": {"cell": {"a": 11.446, "b": 6.516, "c": 6.945, "beta": 124.82}, "sites": [["Tl", "2a", 0, 0, 0], ["Tl", "4i", 0.2502, 0, 0.7251], ["Bi", "2d", 0, 0.5, 0.5], ["F", "4i", 0.2813, 0, 0.1602], ["F", "8j", 0.08, 0.2576, 0.3658]], "relaxed_in": "r²SCAN", "starting_structure": "a calculated one from the Alexandria database"}, "values": {"refractive_index_at_long_wavelengths": 1.83, "electronic_permittivity": 3.35, "refractive_index_at_589_nm": 1.88, "refractive_index_at_589_nm_by_polarisation": {"at 14° from c": 1.86, "along b": 1.88, "at 49° from a": 1.88}, "birefringence_at_long_wavelengths": 0.017, "birefringence_at_589_nm": 0.021, "abbe_number": 24, "onset_of_direct_absorption_at_1_per_μm_eV": 4.5, "onset_above_band_gap_eV": 0.67, "onset_of_direct_absorption_at_10_per_μm_eV": 4.86, "direct_absorption_at_589_nm_per_μm": 0, "efficiency_of_an_ideal_solar_cell_0.5_μm_thick_by_direct_absorption_percent": 0.0}, "ground_state": {"method": "r²SCAN", "program": "dft", "energy_above_hull_meV_per_atom": 49, "magnetic_order": "none"}, "notes_on_the_results": {"notes": ["Every transition is moved up by 0.76 eV, which makes the least direct gap 4.50 eV, as in HSE06. The band gap in HSE06 is 3.83 eV, and without phonons nothing is absorbed between the two.", "The transition across r²SCAN's least direct gap, at the zone-boundary point k = (0.5, 0.5, −0.5), is allowed: its Kane energy 2|p|²/m is 1.25 eV, as a mean over polarisations.", "Some polarisation reaches 1 per μm at 4.50 eV, and at 4.92 eV all of them do, a spread of 0.42 eV. The first polarisation lies along b and the last perpendicular to the bc plane, 90° apart.", "Up to 11 eV, the mean ε₂, smoothed by 0.1 eV, has peaks of 3.8 at 6.1 eV and 4.2 at 8.2 eV.", "Spin–orbit coupling, which is left out, narrows the least direct gap by 0.45 eV, and may move the onsets by as much.", "The remaining notes are on the crystal's structure and ground state.", "Another structure of this formula, one from Alexandria in space group P2_1/c, lies 6 meV per atom below the crystal."]}, "run_times": {"this_property": ["HSE06 single point with band energies (10 atoms, 3×3×3 k-mesh, bands at 3 k-points): 16 s on 16 vCPUs (Intel Xeon).", "r²SCAN single point with independent-particle optics (10 atoms, 72 k-points, 36-point k-mesh for the optics, 89 bands, k·p interpolation between the k-points): 43 s on 4 vCPUs (Intel Xeon).", "r²SCAN single point with independent-particle optics (10 atoms, 72 k-points, 1 k-point for the optics, 22 empty bands): 13 s on 4 vCPUs (Intel Xeon).", "Together these used 8.0 vCPU-minutes."]}}